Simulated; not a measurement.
{"formula": "Ca3Fe2Ge3O12", "space_group": "Ia-3d", "property": "altermagnetism and spin splitting", "method": {"name": "r²SCAN+U (U = 2.5 eV on Fe)", "program": "dft", "known_error": "Its classing of a given order agreed with a second analysis for all 137 antiferromagnets in our tests, so it is as sure as the calculated order and structure."}, "notes": ["In the calculated order, spins are opposed in half of the Fe–Fe pairs at 5.34 Å and in all at 6.17 Å. The real crystal's pattern can be another.", "The remaining notes are on the crystal's structure and ground state.", "In our tests on oxides, the gap in r²SCAN with a U missed measured ones by 0.5 eV on average, and was about as often too wide as too narrow.", "r²SCAN+U can choose the wrong magnetic order, or give one to a crystal that really has none."], "caution": "Some of these results are doubtful; see the notes after them.", "values": {"is_altermagnet": false, "largest_spin_moment_within_a_sphere_μB": 4.06, "best_other_order_less_best_altermagnet_meV_per_magnetic_atom": -0.4}, "structure": {"cell": {"a": 12.339}, "sites": [["Ca", "24c", 0.125, 0, 0.25], ["Fe", "16a", 0, 0, 0], ["Ge", "24d", 0.375, 0, 0.25], ["O", "96h", 0.0341, 0.9485, 0.8477]], "relaxed_in": "r²SCAN+U (U = 2.5 eV on Fe)", "starting_structure": "a measured one from the Crystallography Open Database"}, "ground_state": {"method": "r²SCAN+U", "program": "dft", "energy_above_hull_meV_per_atom": 0, "magnetic_order": "antiferromagnetic"}, "notes_on_the_results": {"notes": ["It isn't an altermagnet, since a translation takes one spin's atoms to the other's, which makes the two spins' bands the same at every k-point. Of the orders that were searched, the best altermagnet lies within 0.5 meV per Fe of it, which is too close to rank. That compares the best order of each sort on the structure and k-points of the search's rougher runs, and so leaves out what each gains by relaxing."]}}